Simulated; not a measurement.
{"title": "Diffusion of Al through CsCl-type RuSi, by Ru vacancies", "series": ["Al in silicides, on a metal's site", "Guests in CsCl-type RuSi, on the Ru site"], "method": "Plane-wave PAW DFT in our DFT code, in a neutral periodic cell of the ideal crystal, of fixed size, at 0 K, with no zero-point energy or spin–orbit coupling. The learned potential PET-OMat-S 1.0 proposed starting structures, and gives none of the values. r²SCAN relaxed them with quicker settings: a 2×2×2 k-mesh, a smearing of 0.2 eV, coarser grids, larger cores for a host's late metals, and plane waves that fade out around 390 eV. r²SCAN's energies are single points at those structures, on a 6×6×6 mesh (interpolated from a coarser one) with that cutoff at 450 eV and a search for lower electronic and magnetic states, and are extrapolated from a smearing of 0.1 eV to none. PBEsol, RPBE and optB86b-vdW gave single points on the coarse mesh, with spin only where r²SCAN has moments and with those structures stretched to each one's own lattice, and take r²SCAN's correction for the mesh.", "search": "The potential found 8 forms and tried 53 paths between them. r²SCAN then made 13 relaxations, screened the saddles that could matter by single points, and made 10 climbing-image elastic bands, from bent starts. No saddle's vibrations were calculated. The search allows one vacancy, within 5.3 Å of the guest, and at most one host atom on a wrong site, so it leaves out clusters of vacancies. This is diffusion through the perfect lattice, while in a real film grain boundaries are often much faster.", "definitions": "The migration barrier is the highest saddle of the lowest path found on which the guest can travel without end, over the defect's lowest form. The pair has to travel as a whole, so the vacancy must also get round the guest, or leave it and come back. A binding energy is positive where the two attract. The activation energies are the highest saddle over the lone guest on its site, with and without the cost of making the vacancy, and hold at low temperature while few guests are paired. But where a vacancy costs less than the binding energy, most guests on these sites are paired in equilibrium, so the one with equilibrium vacancies counts from the pair, and equals the migration barrier. Clusters aren't allowed for. A guest that prefers another sort of site has to pay that difference too. A removed host atom goes to a reservoir at either of two limits. Each is where the host meets that pure element (hexagonal close-packed Ru; diamond-cubic Si) or, if that comes first, where the other element's vacancies cost nothing. Each method has its own limits, which are named as in r²SCAN. These are outer bounds, which ignore antisites, the host's other compounds and any that the guest would form. A relaxation volume is by how much the defect would swell a free crystal, and directions are on the conventional cell's three axes.", "known_errors": "Against measurements, the main method's activation energies with equilibrium vacancies, taken at a pure element's chemical potential or midway between the two and not at these records' narrower limits, were 51% off on average (2.25 eV, and at worst 101% too high, for Mo in MoSi₂) for 10 cases in TiC, ZrC, NbC, NiAl, MoSi₂, TiSi₂, CoSi₂ and TiN, and 9 were too high. That misses our mark for the values. The other functionals erred alike. The cell's size and the search's limits explain a part. The rest, which wasn't tested, is probably that real samples are off stoichiometry, and diffuse by clusters of defects or along boundaries. So diffusion in a real film may be many decades faster. The barrier wasn't checked apart from the other terms. In tests, a final mesh 1.6 times as dense moved 9 barriers by 0.01 eV on average (0.4% of their size, and 0.03 eV at most), and 21 vacancies' formation energies by 0.03 eV on average (1.4% of their size, and 0.13 eV at most). Cells of twice the size moved 14 barriers by 0.09 eV on average (3.0% of their size, and 0.39 eV at most), and 12 vacancies' formation energies by 0.07 eV on average (2.3% of their size, and 0.29 eV at most). VASP in our DFT code's place moved 7 barriers by 0.01 eV on average (0.3% of their size, and 0.02 eV at most), and 4 vacancies' formation energies by 0.01 eV on average (0.3% of their size, and 0.02 eV at most). The search can miss a lower path or form. Of 53 routes that a test searched again, twice as hard and with other potentials, 4 ended with a saddle or a resting form over 0.1 eV lower, and 2 with one that much higher, by up to 23% of the barrier. Binding energies are less sure in proportion. The denser mesh moved 7 of them by 0.03 eV on average (9% of their size, and 0.06 eV at most), and the larger cells moved 10 by 0.04 eV (10%, and 0.14 eV at most).", "doubts": ["Some of these results are doubtful; see the notes after them."], "host": {"name": "CsCl-type RuSi", "structure": "CsCl type", "space_group": "Pm-3m (221)", "r²SCAN lattice constants, Å": [2.914, 2.914, 2.914], "r²SCAN bulk modulus, GPa": 279, "supercell": "108 sites, at least 12.36 Å from their images", "formation energy, eV per atom": {"r²SCAN": -0.65, "PBEsol": -0.71, "RPBE": -0.6, "optB86b-vdW": -0.59}, "r²SCAN mean Bader charges, e": {"Ru": -0.78, "Si": 0.78}, "r²SCAN chemical potentials, in eV from the pure elements'": {"Si-rich": {"Ru": -1.3, "Si": 0.0}}}, "values": {"migration barrier, eV": {"r²SCAN": 3.92, "PBEsol": 3.86, "RPBE": 3.46, "optB86b-vdW": 3.6}, "vacancy's formation energy, eV": {"against pure Ru": {"r²SCAN": 1.98, "PBEsol": 2.03, "RPBE": 1.86, "optB86b-vdW": 1.89}, "Ru-rich (where Si vacancies cost nothing)": {"PBEsol": 1.52, "RPBE": 1.13, "optB86b-vdW": 1.31}, "Si-rich": {"r²SCAN": 0.68, "PBEsol": 0.6, "RPBE": 0.66, "optB86b-vdW": 0.71}}, "activation energy with equilibrium vacancies, eV": {"Ru-rich (where Si vacancies cost nothing)": {"r²SCAN": 4.62, "PBEsol": 5.15, "RPBE": 4.38, "optB86b-vdW": 4.69}, "Si-rich": {"r²SCAN": 4.35, "PBEsol": 4.23, "RPBE": 3.91, "optB86b-vdW": 4.09}}, "binding energy of the lowest pair, eV": {"r²SCAN": 0.25, "PBEsol": 0.23, "RPBE": 0.21, "optB86b-vdW": 0.22}, "activation energy at a fixed concentration of vacancies, eV": {"r²SCAN": 3.67, "PBEsol": 3.63, "RPBE": 3.25, "optB86b-vdW": 3.38}, "r²SCAN binding energy of a pair 5.05 Å apart, eV": 0.22, "the path's highest hop that moves the guest": {"in which": "an atom of Si moves 2.49 Å and the guest moves 2.34 Å", "its top over the lowest pair, eV": {"r²SCAN": 1.4, "PBEsol": 1.28, "RPBE": 1.18, "optB86b-vdW": 1.19}}, "directions": "That barrier is for travel in all three dimensions."}, "rates": {"about": "Each is log₁₀ of a rate in s⁻¹, as ν exp(−E/kT) with that functional's energy. ν is 4.6 THz, the frequency in a sine-shaped well of the limiting hop's r²SCAN height, length and mass. That leaves out the entropy and the number of equivalent hops, which can add two or more decades, and an error of 0.1 eV is 0.75 decades at 400 °C.", "one pair's passages over the highest saddle": {"100 °C": {"r²SCAN": -40.3, "PBEsol": -39.5, "RPBE": -34.0, "optB86b-vdW": -36.0}, "400 °C": {"r²SCAN": -16.7, "PBEsol": -16.2, "RPBE": -13.2, "optB86b-vdW": -14.3}, "800 °C": {"r²SCAN": -5.8, "PBEsol": -5.5, "RPBE": -3.6, "optB86b-vdW": -4.2}}}, "the lowest form, in r²SCAN": {"form": "The guest is on a site of Ru, 0.04 Å from its centre. Empty site: Ru (4.1 Å from the guest).", "guest's nearest atoms' distances, Å": {"Si": [2.59, 2.59, 2.59, 2.59, 2.61, 2.61, 2.61, 2.61], "Ru": [2.83, 2.83, 2.86, 2.87, 2.9, 2.9]}, "guest's Bader charge, e": 2.16, "guest's Bader volume, Å³": 4.7, "guest's moment, μB": 0.0, "relaxation volume, Å³": -2.2, "atoms around the guest (x y z from it, Å)": "Si -1.52 -1.50 1.47; Si -1.52 1.50 1.47; Si 1.47 -1.49 -1.52; Si 1.47 1.50 -1.52; Si 1.57 -1.39 1.56; Si 1.57 1.39 1.56; Si -1.52 -1.48 -1.52; Si -1.52 1.48 -1.52; Ru -0.02 -2.83 -0.02; Ru -0.02 2.83 -0.02; Ru 2.86 0.00 -0.05; Ru -0.03 0.00 2.87; Ru -2.90 0.00 -0.03; Ru -0.03 0.00 -2.90"}, "the highest saddle, in r²SCAN": {"on a hop in which": "an atom of Ru moves 2.92 Å", "that atom's nearest atoms' distances, Å": {"Si": [2.18, 2.18, 2.43, 2.43], "Al": [2.78]}, "guest's nearest atoms' distances, Å": {"Si": [2.59, 2.59, 2.6, 2.6, 2.65, 2.65, 2.67, 2.67], "Ru": [2.78, 2.8, 2.84, 2.91, 2.97, 2.97]}, "guest's Bader charge, e": 2.07, "guest's Bader volume, Å³": 5.2, "guest's moment, μB": 0.0, "relaxation volume, Å³": 7.1, "atoms around the guest (x y z from it, Å)": "Si 1.20 1.83 1.38; Si 1.20 -1.83 1.38; Si -1.59 1.51 1.39; Si -1.59 -1.51 1.39; Si 1.49 -1.50 -1.60; Si 1.49 1.50 -1.60; Si -1.56 1.50 -1.56; Si -1.56 -1.50 -1.56; Ru 2.38 0.00 1.44; Ru -0.13 0.00 2.80; Ru 0.00 0.00 -2.84; Ru -2.91 0.00 -0.09; Ru -0.13 2.97 -0.12; Ru -0.13 -2.97 -0.12"}, "path": {"about": "Energies here are r²SCAN's with the quicker settings, over form A, which is the lowest with the final ones. These hops can be repeated without end, and each round advances the guest by 2.91 Å along [1 0 0] on average.", "forms": {"A": {"energy, eV": 0.0, "form": "The guest is on a site of Ru, 0.04 Å from its centre. Empty site: Ru (4.1 Å from the guest)."}, "B": {"energy, eV": 0.46, "form": "The guest is on a site of Ru, 0.09 Å from its centre. Empty site: Ru (3.0 Å from the guest)."}, "C": {"energy, eV": 0.44, "form": "The guest is on a site of Si, 0.16 Å from its centre. Empty or shared site: Ru (2.4 Å from the guest). An atom of Si (2.7 Å from the guest) stands on a site of Ru."}}, "hops": [{"from": "A", "to": "B", "in which": "an atom of Ru moves 2.92 Å", "top, eV": 3.73}, {"from": "B", "to": "A", "in which": "an atom of Ru moves 2.92 Å", "top, eV": 3.73}, {"from": "A", "to": "C", "in which": "an atom of Si moves 2.49 Å and the guest moves 2.34 Å", "top, eV": 1.37}, {"from": "C", "to": "C", "in which": "an atom of Si moves 2.42 Å and an atom of Si moves 2.42 Å", "top, eV": 0.92}, {"from": "C", "to": "A", "in which": "an atom of Si moves 2.49 Å and the guest moves 2.34 Å", "top, eV": 1.37}]}, "notes_on_the_results": {"doubts": ["In r²SCAN the guest and a vacancy on the Ru sites still attract by 0.22 eV when 5.05 Å apart. If that comes from the cell's size, that site's solution, binding and activation energies are off by up to as much.", "A host atom's hop limits the path, and atoms can take wrong sites well under its top. Cycles with two host atoms on wrong sites weren't tried, so the barrier is an upper bound."]}, "run_times": ["r²SCAN relaxation of the perfect supercell, in our DFT code (108 atoms): 90 s on 16 vCPUs (Intel Xeon).", "r²SCAN single points at the full cutoff, on the fine mesh with a search for lower electronic states, and on the coarse mesh, in our DFT code, 8 runs (107 to 108 atoms): 38 to 73 s each on one H100.", "single points in PBEsol, RPBE, optB86b-vdW, in our DFT code, 4 runs (107 to 108 atoms): 10 to 30 s each on one H100.", "relaxations of a reference crystal or molecule in each functional, in our DFT code, 8 runs (1 to 8 atoms): 5 to 13 s each on 8 vCPUs (AMD EPYC).", "a search for forms and paths with the learned potential PET-OMat-S 1.0, which only proposes structures (107 atoms): 831 s on 8 vCPUs (AMD EPYC).", "a stretch of the search for the lowest path, which is many r²SCAN relaxations and elastic bands, in our DFT code (107 atoms): 173 s on one H100.", "a search for single sites' forms with the learned potential PET-OMat-S 1.0, which only proposes structures, 2 runs (107 to 108 atoms): 39 to 286 s each on 4 vCPUs (Intel Xeon).", "r²SCAN relaxations of one site, in our DFT code, 2 runs (107 to 108 atoms): 37 to 46 s each on 8 vCPUs (AMD EPYC, AMD EPYC 9755)."]}